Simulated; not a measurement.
{"formula": "La2O2Te", "space_group": "I4/mmm", "property": "relaxed structure and ground state", "method": {"name": "vdW-DF3-opt2", "program": "VASP 6.6.1", "in_general": "The crystal is relaxed with density functional theory in VASP, a plane-wave PAW code, using vdW-DF3-opt2, a nonlocal van der Waals functional, with spin. DFT starts from a learned potential's guess (PET-MAD or PET-OMat) where that lies near the starting structure, and from the starting structure too where the guess goes far. A few collinear magnetic orders are tried wherever a moment survives, and the relaxation keeps the starting symmetry unless such an order lowers it. All this is at 0 K, for perfectly ordered crystals, without zero-point energy, spin–orbit coupling or a Hubbard U. VASP gives the energies, forces and stresses, and our own optimiser moves the atoms and the cell, with the stress corrected for the finite cutoff.", "caveats": ["Spin–orbit coupling, which is left out, may narrow this gap. In our tests on 257 tellurides, pooled over methods from PBE and r²SCAN to hybrids and G₀W₀, it took 0.2 eV off the gap in the median, and up to 0.6."]}, "structure": {"cell": {"a": 4.109, "c": 12.991}, "sites": [["La", "4e", 0, 0, 0.342], ["O", "4d", 0, 0.5, 0.25], ["Te", "2a", 0, 0, 0]], "relaxed_in": "vdW-DF3-opt2", "starting_structure": "a measured one from the Crystallography Open Database", "before_relaxation": {"space_group": "I4/mmm", "cell": {"a": 4.123, "c": 13.096}, "sites": [["La", "4e", 0, 0, 0.3417], ["O", "4d", 0, 0.5, 0.25], ["Te", "2a", 0, 0, 0]]}}, "values": {"volume_Å3_per_atom": 21.94, "density_g_per_cm3": 6.62, "formation_energy_eV_per_atom": -3.163, "band_gap_eV": 2.03, "least_direct_gap_eV": 2.14, "magnetic_order": "none"}, "measured": ["Measured at an unlisted temperature: a = 4.123 Å and c = 13.096 Å (Weber and Schleid, Zeitschrift für anorganische und allgemeine Chemie 625, 1833, 1999; COD 1522145). The relaxed volume is 1.5% smaller. In the measured cell, the relaxed fractional coordinates put every atom within 0.01 Å of its measured place."], "notes_on_the_results": {"notes": ["Relaxed La₂O₂Te: space group I4/mmm, 5 atoms in the primitive cell, 21.94 Å³ per atom, 6.62 g/cm³", "Neighbours: La has 4 O at 2.38 Å and 4 Te at 3.56 Å [LaO₄Te₄ square antiprism]. O has 4 La at 2.38 Å. Te has 8 La at 3.56 Å. The shortest La–La distance is 3.76 Å.", "Formation energy: −3.163 eV per atom, from double hcp La (space group P6_3/mmc), O₂ molecules and trigonal Te (space group P3_121).", "Magnetism: no moments survive from a start with parallel spins.", "Band gap (vdW-DF3-opt2): 2.03 eV, indirect, from a point near k = (0.26, 0, 0) to the zone-boundary point k = (0, 0, 1). The least direct gap is 2.14 eV, at Γ. Spin–orbit coupling, which is left out, may narrow this gap. In our tests on 257 tellurides, pooled over methods from PBE and r²SCAN to hybrids and G₀W₀, it took 0.2 eV off the gap in the median, and up to 0.6. Here k is in the reciprocal axes of the conventional cell."]}, "run_times": {"this_calculation": ["VASP, vdW-DF3-opt2 single point, 2 runs (5 atoms): 55 s (200 k-points) and 56 s (75 k-points, spin-polarised, light settings) on 16 vCPUs (Intel Xeon).", "The learned potential PET-OMat, finite-difference Hessian to precondition DFT's relaxation (5 atoms): 13 s on 4 vCPUs (Intel Xeon).", "VASP, vdW-DF3-opt2 relaxation (5 atoms, 75 k-points, 3 steps): 74 s on 16 vCPUs (Intel Xeon).", "VASP, vdW-DF3-opt2 single point with band energies (5 atoms, 100 k-points, bands at 80 k-points): 2.0 min on 16 vCPUs (Intel Xeon).", "Together these used 82 vCPU-minutes."]}}